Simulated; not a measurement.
{"formula": "Nb4SnC2S", "space_group": "P-6m2", "property": "Bader charges", "method": {"name": "r²SCAN, with Bader's analysis of the density", "program": "our DFT code", "known_error": "In our tests on over 100 crystals, our DFT code's and VASP's mean charges of an element differed by 0.01 e in the median, and by about 0.3 e at most, in perchlorates, where our DFT code's match a calculation with all the electrons."}, "notes": ["Sites are numbered by element in the order of the structure's list, and are given only where an element's atoms differ by 0.05 e or more.", "A Bader charge is not an oxidation state: in a salt it's usually smaller, and in an alloy it also counts how the atoms share the space.", "Our own script averages the atoms' charges, and gives any maximum of the density on a bond between two like atoms of a non-metal or metalloid to those atoms.", "Electrons between the atoms, as in an electride, count as an atom's unless the density has a maximum there.", "The values leave out spin–orbit coupling."], "values": {"mean_charges_e": {"Nb": 1.42, "Sn": -0.66, "C": -1.89, "S": -1.26}, "charges_of_unlike_sites_e": {"Nb1": 1.56, "Nb2": 1.29}, "mean_basin_volumes_Å3": {"Nb": 13.0, "Sn": 24.9, "C": 11.6, "S": 18.7}}, "structure": {"cell": {"a": 3.295, "c": 12.656}, "sites": [["Nb", "2g", 0, 0, 0.3595], ["Nb", "2h", "1/3", "2/3", 0.1841], ["Sn", "1a", 0, 0, 0], ["C", "2i", "2/3", "1/3", 0.2695], ["S", "1d", "1/3", "2/3", 0.5]], "relaxed_in": "r²SCAN", "starting_structure": "a calculated one from the Open Quantum Materials Database"}, "ground_state": {"method": "r²SCAN", "program": "our DFT code", "energy_above_hull_meV_per_atom": 0, "magnetic_order": "none"}, "run_times": {"this_property": ["Our DFT code, r²SCAN single point with Bader charges (8 atoms, 900 k-points): 24 s on 4 vCPUs (AMD EPYC)."]}}